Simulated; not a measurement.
{"formula": "Ag2InGeS4", "space_group": "I-4", "property": "plasma frequency and Fermi velocity", "method": {"name": "r²SCAN", "program": "The DFT code and BoltzTraP2 26.3.1", "known_error": "In our tests on 28 metals, its plasma frequencies missed the measured ones by 13% in the median and were mostly too high, most of all in the magnets Fe and FeSn, at 1.7 and 2.6 times the measured."}, "notes": ["BoltzTraP2 interpolated the bands from 150 irreducible k-points. The sums over the Fermi surface are at 300 K, without spin–orbit coupling. The plasma frequency is Drude's, unscreened. All electrons are taken to have one mean free path λ, which isn't calculated. Correlations that make electrons heavier are left out."], "values": {"plasma_frequency_eV": 1.85, "rms_fermi_velocity_1e5_m_per_s": 2.77, "resistivity_times_mean_free_path_1e-16_ohm_m2": 40.5, "lowest_plasma_frequency_eV": 1.43, "highest_plasma_frequency_eV": 2.03, "resistivity_times_mean_free_path_along_best_axis_1e-16_ohm_m2": 33.0, "resistivity_times_mean_free_path_along_worst_axis_1e-16_ohm_m2": 74.5}, "structure": {"cell": {"a": 5.846, "c": 11.248}, "sites": [["Ag", "2a", 0, 0, 0], ["Ag", "2c", 0, 0.5, 0.25], ["In", "2b", 0, 0, 0.5], ["Ge", "2d", 0, 0.5, 0.75], ["S", "8g", 0.2339, 0.2564, 0.6289]], "relaxed_in": "r²SCAN", "starting_structure": "a calculated one from the Alexandria database"}, "ground_state": {"method": "r²SCAN", "program": "dft", "energy_above_hull_meV_per_atom": 108, "magnetic_order": "none"}, "notes_on_the_results": {"notes": ["The plasma frequency is 2.03 eV in the ab plane and 1.43 along c, with a root mean square of 1.85. On their own k-mesh, these sums have 0.41 states per eV and atom at the Fermi level.", "The resistivity times λ is 33.0 × 10⁻¹⁶ Ω m² in the ab plane and 74.5 along c, with a harmonic mean of 40.5."]}, "run_times": {"this_property": ["r²SCAN single point with band energies (8 atoms, 245 k-points, bands at 67 k-points): 22 s on 4 vCPUs (AMD EPYC).", "r²SCAN single point with band energies, 2 runs (8 atoms, 245 k-points): 10 s (bands at 150 k-points) and 21 s (bands at 320 k-points) on 16 vCPUs (AMD EPYC).", "BoltzTraP2, band interpolation and Boltzmann transport, 2 runs (8 atoms, 1 band): 2 s (67 irreducible k-points) and 2 s (150 irreducible k-points) on 4 vCPUs (AMD EPYC).", "Together these used 10 vCPU-minutes."]}}